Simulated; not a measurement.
{"property": "charge levels of a point defect", "host": "litharge-type SnO", "formula": "SnO", "space_group": "P4/nmm", "defect": "a vacancy of O", "symbol": "v_O", "method": "The defects' values and the gaps are calculated by DFT, and not measured. The main ones are the hybrid HSE06's, with r²SCAN's beside them where those were obtained. The program is the DFT code, a plane-wave PAW code, at 420 eV, with one mean-value k-point in each supercell. In every functional the cell is held at r²SCAN's lattice, and the host's sites and the distances between them are r²SCAN's. At each charge r²SCAN relaxed many starts in the small cell (sites, bonds made or broken, spins and random moves), and the best of those in the main cell. HSE06 then relaxed the best few at the charges that might be stable, with further starts where a carrier might settle on one atom. Charged cells have Kumagai and Oba's correction (Phys. Rev. B 89, 195205), by our own code, with the static permittivity. Band edges are the perfect crystal's in the same functional, a hybrid's from a coarse mesh plus r²SCAN's change to a fine one, and they aren't shifted to the measured gap. As a check of the size, r²SCAN's lowest structures were relaxed again in the large cell. There is no spin–orbit coupling, dispersion term or vibrational energy. Each run's spin is collinear and fixed. Open shells with no net spin were tried only on dangling bonds in a covalent crystal, or where some moments had turned over by themselves. Holes on separate anions were mostly tried only with parallel spins, so their net spin is undecided.", "known_error": "Against 60 measured levels of pairs, most of them in Si and none a deep one in an oxide, this method's HSE06 missed by 0.09 eV on average and by at most 0.42, so close levels or spins may be in the wrong order, and 14 of the 60 came out metastable or at or beyond a band's edge. Against 18 measured binding energies HSE06 missed by 0.21 eV on average and by at most 0.74, nearly always binding too strongly. Other functionals' values weren't checked against measurements. Levels in wide-gap oxides and nitrides are probably less sure, since they move with the share of exact exchange. The large cell moved about 95% of r²SCAN's levels and bindings by 0.09 eV or less, though it tends to move a layered host's further. Searching 61 defects again, with three times the random moves, found a lower state in HSE06 for 5 of them, by 0.2 to 0.5 eV, and at 7 of 183 stable charges.", "definitions": "Each charge has the lowest sites, shape and spin that were found for it, so a level may join states on unlike sites. Levels are thermodynamic. Stable charges, structures and unlabelled values are HSE06's. A level at or just beyond an edge is of a localised state, and may lie inside the real gap, above all where HSE06's is too narrow. Another functional's values are for the same charges, from its own valence band, and may lie outside its own gap. They're left out where no such state was obtained in it, or its lowest isn't counted. A state isn't counted if a carrier has over 30% of its weight spread on the far half of the atoms, so shallow, hydrogen-like levels are missing, and such a donor or acceptor shows as charged across the gap. Nor is one in which the host breaks down at an extreme charge, by joining its anions with more holes than the parts bring or by further atoms leaving their sites, though most that have a milder charge's shape do count, as do most pairs with v_O at +2. Such states weren't searched in full. A state's energy is its cell's less the perfect cell's, with its electrons exchanged at the valence band's top and no reservoir for its atoms. Its nearest atoms are in Å from its middle. An atom's moment is the spin in its share of the cell, which can be a neighbour's dangling bond's. A small v is a vacancy.", "notes_with_values_in_HSE06_unless_they_name_another_method": [], "band_gap_eV": {"HSE06": 0.61, "r2SCAN": 0.37}, "stable_charges_in_HSE06": [2, 0], "charge_transition_levels": [{"transition": "(+2/0)", "above_valence_band_eV": {"HSE06": 0.28, "r2SCAN": 0.05, "r2SCAN_in_the_large_cell": 0.06}, "below_conduction_band_in_HSE06_eV": 0.34}], "levels_of_metastable_charges_between": [{"transition": "(+2/+1)", "above_valence_band_eV": {"HSE06": 0.35, "r2SCAN": 0.09, "r2SCAN_in_the_large_cell": 0.12}, "below_conduction_band_in_HSE06_eV": 0.26}, {"transition": "(+1/0)", "above_valence_band_eV": {"HSE06": 0.2, "r2SCAN": 0.0, "r2SCAN_in_the_large_cell": 0.01}, "below_conduction_band_in_HSE06_eV": 0.41}], "states": [{"method": "HSE06", "charge": 2, "stable_for_fermi_levels_eV": [0.0, 0.28], "net_spin_μB": 0, "structure": "A 4-fold site of O is empty.", "energy_eV": {"HSE06": 568.127}, "of_which_Kumagai_Oba_correction_eV": 0.23, "nearest_atoms": ["O 1.69 -1.66 -0.01", "O -1.70 1.66 0.00", "Sn -2.03 -0.04 -1.26", "Sn 2.03 0.04 -1.26", "Sn -0.03 2.08 1.26", "Sn 0.03 -2.09 1.26", "O 1.68 1.77 0.00", "O -1.69 -1.78 0.00"]}, {"method": "HSE06", "charge": 1, "stable_for_fermi_levels_eV": null, "net_spin_μB": 1, "structure": "A 4-fold site of O is empty. Its largest moments, in μB, are 0.16 on Sn, 0.15 on Sn, 0.14 on Sn and 0.13 on Sn.", "energy_eV": {"HSE06": 568.479}, "of_which_Kumagai_Oba_correction_eV": 0.043}, {"method": "HSE06", "charge": 0, "stable_for_fermi_levels_eV": [0.28, 0.61], "net_spin_μB": 0, "structure": "A 4-fold site of O is empty.", "energy_eV": {"HSE06": 568.68}, "of_which_Kumagai_Oba_correction_eV": 0, "nearest_atoms": ["Sn -1.83 0.02 -1.14", "Sn 1.84 0.01 -1.13", "Sn 0.01 1.84 1.13", "Sn 0.02 -1.85 1.15", "O -1.87 -1.88 0.00", "O 1.90 -1.90 -0.01", "O -1.91 1.91 0.01", "O 1.93 1.93 0.00"]}], "search": {"charges_tried": [-2, -1, 0, 1, 2], "r2SCAN_relaxations_in_the_small_cell": 288, "r2SCAN_relaxations_in_the_main_cell": 17, "HSE06_relaxations": 3}, "host_crystal": {"lattice": "relaxed in r²SCAN", "primitive_cell_Å": ["3.8076 0.0000 0.0000", "0.0000 3.8076 0.0000", "0.0000 0.0000 4.9395"], "atoms_Å": ["Sn 0.9519 0.9519 1.1471", "Sn 2.8557 2.8557 3.7924", "O 2.8557 0.9519 0.0000", "O 0.9519 2.8557 0.0000"], "static_permittivity_in_r2SCAN_xx_yy_zz": [20.8, 20.8, 11.6], "supercells": {"small": {"atoms": 72, "nearest_image_Å": 11.3}, "main": {"atoms": 120, "nearest_image_Å": 13, "matrix": [[-1, -2, 2], [2, 1, 2], [-2, 3, 0]], "k_point": [0.23, -0.23, -0.25]}, "large": {"atoms": 240, "nearest_image_Å": 17}}}, "run_times": ["search of many r²SCAN relaxations, four at a time, in the small cell, 5 runs (71 atoms): 879 to 1,614 s each on 16 vCPUs (AMD EPYC).", "r²SCAN relaxation, in the main cell, 18 runs: 53 to 181 s each on 8 vCPUs (AMD EPYC).", "HSE06 band edges, in the primitive cell (4 atoms): 7 s on 32 vCPUs (AMD EPYC).", "r²SCAN band edges, in the primitive cell, 2 runs (4 atoms): 6 to 8 s each on 32 vCPUs (AMD EPYC).", "HSE06 relaxation, in the main cell, 4 runs: 6 to 10 s each on one H100.", "r²SCAN relaxation, in the large cell, 4 runs: 5 to 8 s each on one H100."]}